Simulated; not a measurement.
{"formula": "Ac2GaSi", "space_group": "P2_1/m", "property": "magnetic ground state among collinear orders", "method": {"name": "r²SCAN", "program": "dft", "known_error": "On metals with no moment on V to Ni or in an f shell in our tests, it told rightly whether a magnet has a net moment or is an antiferromagnet in 4 of 7, gave moments to 7 of 18 that have no magnetic order, and made weak magnets' moments several times too large."}, "notes": ["The moments are spins alone, and a site's is that within a sphere whose radius is about 0.4 of its atom's shortest bond.", "A label such as Ac1 counts that element's sites, in the structure's order.", "The polarisation is averaged over about 0.1 eV.", "The values leave out spin–orbit coupling.", "r²SCAN can give a metal moments that are too large, or that the real one lacks, and can choose the wrong order."], "caution": "Some of these results are doubtful; see the notes after them.", "values": {"magnetic_order": "ferrimagnetic", "kind_of_order_is_decided_in_this_method": true, "net_moment_μB_per_formula_unit": 0.01, "magnetisation_T": 0.001, "site_moments_μB": {"Ac1": 0.06, "Ac2": -0.06}, "spin_polarisation_at_fermi_level_percent": 7, "list_of_orders": [{"order": "weak moments", "energy_meV_per_magnetic_atom": -7.8}, {"order": "parallel spins", "energy_meV_per_magnetic_atom": 0}, {"order": "no moments", "energy_meV_per_magnetic_atom": 22}]}, "structure": {"cell": {"a": 6.438, "b": 4.226, "c": 9.291, "beta": 108.55}, "sites": [["Ac", "2e", 0.2129, 0.25, 0.4287], ["Ac", "2e", 0.7172, 0.25, 0.9293], ["Ga", "2e", 0.6539, 0.25, 0.2808], ["Si", "2e", 0.1531, 0.25, 0.7832]], "relaxed_in": "r²SCAN", "starting_structure": "a calculated one from the Alexandria database"}, "ground_state": {"method": "r²SCAN", "program": "dft", "energy_above_hull_meV_per_atom": 5}, "notes_on_the_results": {"notes": ["By their coarse meshes of k-points, the list's energies can be several meV off.", "Spins are parallel out to 4.05 Å, and opposed in all of the Ac1–Ac2 pairs at 4.08 Å and in none of the Ac1–Ac1 pairs at 4.09 Å.", "This is the lowest state found from seven collinear starts. The list's distances and energies, per Ac, are from rougher runs with fewer k-points, on the structure relaxed from parallel spins. With the two compared states relaxed and with the full k-points, the best other state whose large spins aren't parallel, which has no moments, lies 31 meV per Ac higher."]}}